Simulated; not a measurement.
{"formula": "NaBaP3O9", "space_group": "P2_12_12_1", "property": "point defect", "of": {"defect": "La on Ba's site"}, "method": {"name": "r²SCAN supercell at one k-point, searched from several starting structures in PBEsol, corrected for its size, and set against HSE06's band edges", "program": "VASP 6.6.1, with our DFT code for the band edges and the permittivity, and pydefect 0.10.1 for the correction"}, "notes": ["Charges from +1 to −3 were calculated, in a supercell of 112 atoms whose images lie 11.5 Å apart. There, at one mean-value k-point, away from Γ, VASP relaxed 21 defect structures with PBEsol, and then, with r²SCAN, the best at each charge that the defect held. A relaxation stops, often at its first step in the second functional, once it is predicted to gain under 4 meV more in the first or 8 meV in the second, and that gain is counted. One that runs out of steps may have up to 50 meV left. The size correction (after Kumagai and Oba) uses a static permittivity of 5.9 to 6.4 by axis.", "The remaining notes are on the crystal's structure and ground state.", "The gap in r²SCAN is typically 20 to 30% too narrow, by our tests."], "caution": "Some of these results are doubtful; see the notes after them.", "values": {"stable_charges": null, "transition_levels": null}, "structure": {"cell": {"a": 5.773, "b": 11.09, "c": 12.32}, "sites": [["Na", "4a", 0.102, 0.0245, 0.3647], ["Ba", "4a", 0.0965, 0.3925, 0.4176], ["P", "4a", 0.09, 0.2996, 0.6854], ["P", "4a", 0.1022, 0.6512, 0.6438], ["P", "4a", 0.115, 0.9121, 0.6292], ["O", "4a", 0.0106, 0.0611, 0.9275], ["O", "4a", 0.0218, 0.999, 0.5481], ["O", "4a", 0.0846, 0.1805, 0.7593], ["O", "4a", 0.0816, 0.4028, 0.7766], ["O", "4a", 0.1062, 0.7785, 0.58], ["O", "4a", 0.1224, 0.8038, 0.8846], ["O", "4a", 0.1576, 0.062, 0.1807], ["O", "4a", 0.169, 0.3741, 0.1943], ["O", "4a", 0.1845, 0.6931, 0.1271]], "relaxed_in": "r²SCAN", "starting_structure": "a measured one from the Crystallography Open Database"}, "ground_state": {"method": "r²SCAN", "program": "our DFT code", "energy_above_hull_meV_per_atom": 0, "magnetic_order": "none"}, "notes_on_the_results": {"notes": ["The band edges are HSE06's, by our DFT code, 7.5 eV apart. Aligned by the mean electrostatic potential, HSE06's valence-band top lies 0.85 eV below r²SCAN's, and its conduction-band bottom 0.31 eV above r²SCAN's, whose gap is 6.29 eV with the supercell's settings. Unless it is said below, a deep level stays put while those edges move, so its depth changes by that edge's shift.", "The defect's levels aren't settled, since at a charge of 0, −1, −2 and −3 a run didn't finish or didn't settle.", "The study goes on without counting those runs of the defect, so none of the numbers below is settled. As the Fermi level rises through the gap, the defect's charge goes from +1 to −1, then −2, then −3. (+1/−1) lies 5.38 eV above the valence-band top and 2.08 eV below the conduction-band bottom. It takes more than one electron at once (negative U), and there the charge 0 lies 0.79 eV higher. (−1/−2) lies 6.88 eV above the valence-band top and 0.57 eV below the conduction-band bottom. (−2/−3) lies 7.32 eV above the valence-band top and 0.14 eV below the conduction-band bottom. A missing state could only deepen the donor level.", "At a charge of +1, it has 8 O at 2.48 to 2.81 Å, where Ba had 8 O at 2.67 to 3.03 Å. At a charge of −1, it has 8 O at 2.36 to 2.72 Å, where Ba had 8 O at 2.67 to 3.03 Å, and 3 O atoms have moved 0.7 to 0.9 Å off their sites. At a charge of −2, with one unpaired electron and 54% of the atoms' spin on one P, it has 8 O at 2.30 to 2.73 Å, where Ba had 8 O at 2.67 to 3.03 Å, and 3 O atoms have moved 0.7 to 0.9 Å off their sites. At a charge of −3, it has 8 O at 2.27 to 2.75 Å and 1 P at 2.65 Å, where Ba had 8 O at 2.67 to 3.03 Å, and one P atom has moved 1.2 Å off its site.", "Formation energy, not settled: 0.42 eV with the Fermi level in mid-gap (−3.31 eV at the valence-band top and −0.72 eV at the conduction-band bottom), under the conditions of growth that favour the defect most, with chemical potentials, counted from the elements at 0 K, of −7.02 eV for La and −5.56 eV for Ba, in equilibrium with elemental P, solid NaLaP₄O₁₂ from the Materials Project and solid NaLaP₂O₇ from the Materials Project. Where the energy is below zero, the defect would form until it had moved the Fermi level.", "At a charge of −2 the defect can capture a hole from the valence-band top, which frees 6.88 eV. Its luminescence isn't settled, since its levels aren't, so these numbers are only for information. The atoms then move, by 6.7 amu^½ Å in mass-weighted distance, and give 1.90 eV to phonons, so the emission peaks at 4.98 eV. Of that relaxation, 0.33 eV is the correction for the cell's size, mostly for the ions' polarisation beyond it. The motion and its forces are only those within the cell. By the forces that set off that motion, the phonons' mean energy is 57 meV, and so the Huang–Rhys factor is 33. That makes the band 0.78 eV wide at half its height in the cold, and 0.87 eV at 300 K. The two states' parabolas cross 3.3 eV up, which is the classical barrier to capture without light. Any error in HSE06's gap passes into these energies.", "At a charge of 0, −1, −2 and −3 at least one starting structure didn't settle, or rearranged the whole cell, and is left out. Where La has a partly filled d or f shell, its levels are less sure, since r²SCAN misplaces such a shell. That near the conduction-band bottom, and at so high a charge, (−2/−3) may not lie in the gap at all, given the error of the correction for the cell's size.", "This La has its usual valence at a charge of +1, so at −1, −2 and −3 the last electrons may be trapped on the host's atoms beside it. Only the nearest neighbours are listed, so longer bonds may be left out."], "on_the_method": {"known_error": "Twenty donors' levels were 0.15 eV from measured ones on average, but the seven deeper than 0.1 eV were 0.4 off and the worst 1.4; formation energies were 0.5 eV off for Schottky and Frenkel pairs, nearly all in halides, and a like calculation of neutral oxygen vacancies was 0.8 eV off."}}, "run_times": {"this_property": ["Our DFT code, r²SCAN single point (56 atoms, 12 k-points): 51 s on 4 vCPUs (AMD EPYC).", "Our DFT code, HSE06 single point with band energies (56 atoms, 8 k-points, bands at 2 k-points): 4.3 min on 32 vCPUs (AMD EPYC).", "Our DFT code, r²SCAN single point with band energies (56 atoms, 45 k-points, bands at 4 k-points): 24 s on 16 vCPUs (AMD EPYC).", "Our DFT code, r²SCAN DFPT Γ-point phonons, permittivity and Born charges with their ground state (56 atoms, 12 k-points, further k-points of its own for the field's response): 4.7 min on 16 vCPUs (AMD EPYC).", "pydefect, finite-size charge corrections, 16 runs: 2 to 3 s each on 4 vCPUs, summing to 42 s.", "Its runs, timed or not, include those on the perfect crystal, and any on an element, but not those behind its hull of competing phases."]}}